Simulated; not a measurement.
{"formula": "Cs2CaPu3O12", "space_group": "P-1", "property": "relaxed structure and formation energy", "method": {"name": "r²SCAN", "program": "dft", "known_error": "On compounds of Pa to Cm in our tests, with or without rVV10, it missed over 50 measured formation enthalpies by 0.07 to 0.08 eV per atom and 147 volumes by 2.2% on average."}, "notes": ["A learned potential took the relaxation's first steps, and DFT finished it. No distortion of lower symmetry was looked for, except any that an order of spins or orbitals brings, so the crystal may be unstable against one.", "The values with spin–orbit coupling rest on a further run, with no atom moved and the spins started along c. All the others leave it out. With Pa to Cm we haven't tested the coupling's effect on the formation energy against measurement, and it can differ much between functionals and between programs.", "The hull is built from a list of measured and predicted phases of these elements, in the same method. Most of those were relaxed by a learned potential and then loosely by DFT, which in a few left the potential's cell as it was.", "In our tests the cohesive energies of Th to Cm missed by up to 1 eV per atom.", "The density takes Pu's mass number as 244.", "A label such as Pu1 counts that element's sites, in the structure's order.", "The formation energy is relative to bcc Cs, fcc Ca, distorted δ-Pu (not its usual form, antiferromagnetic in r²SCAN, unlike the real metal) and O₂ molecules.", "A partly filled 5f shell has several states in r²SCAN, and a calculation can end in one that is up to 0.1 eV per atom above the lowest, with another gap and another ranking of the magnetic orders. An order of the 5f electrons can distort a crystal far more here than it really does: in our tests it strained a cubic one by 3.5%.", "The moments on plutonium are the spins alone, without the orbital moment, which opposes the spin and is usually as large or larger. The real moments on plutonium, and their order, may be quite different, or they may vanish.", "Plutonium has no stable isotope, so this crystal is radioactive.", "With spin–orbit coupling a gap in r²SCAN is usually too narrow, so it needn't be nearer the real one than the gap without.", "r²SCAN can choose the wrong magnetic order, or give one to a crystal that really has none."], "caution": "Some of these results are doubtful; see the notes after them.", "values": {"formation_energy_eV_per_atom": -2.585, "energy_above_hull_meV_per_atom": 22, "cohesive_energy_eV_per_atom": 5.21, "band_gap_eV": 0.85, "gap_is_direct": false, "least_direct_gap_eV": 0.92, "density_g_per_cm3": 6.06, "volume_Å3_per_atom": 18.74, "magnetic_order": "ferrimagnetic", "kind_of_order_is_decided_in_this_method": true, "net_moment_μB_per_formula_unit": 2.0, "formation_energy_with_spin_orbit_eV_per_atom": -2.673, "band_gap_with_spin_orbit_eV": 0.63, "dimensions_of_bonding": 3, "is_polar": false, "nearest_neighbours_Å": {"Pu–O": 1.84, "Ca–O": 2.32, "Cs–O": 3.33}, "neighbours": {"Cs": "10 O at 3.33 to 3.81 Å [6 more O at 3.96 to 4.07 Å]", "Ca": "6 O at 2.32 Å [CaO₆ octahedron, angles 82 to 98°]", "Pu1": "6 O (2 at 1.86, 2 at 1.94 and 2 at 2.21 Å) [PuO₆ octahedron, uneven bonds]", "Pu2": "6 O (2 at 1.84, 2 at 2.07 and 2 at 2.29 Å, the nearest two 180° apart) [PuO₆ octahedron, uneven bonds]", "Pu3": "6 O (2 at 1.86, 2 at 2.00 and 2 at 2.15 Å) [PuO₆ octahedron, uneven bonds]", "O1": "2 Pu at 1.94 and 2.29 Å (140° apart) and 2 Cs at 3.48 and 3.76 Å", "O2 and O6": "1 Pu at 1.84 to 1.86 Å, 1 Ca at 2.32 Å and 1 Cs at 3.33 to 3.42 Å", "O3": "1 Pu at 1.86 Å, 1 Ca at 2.32 Å and 2 Cs at 3.40 and 3.78 Å", "O4 and O5": "2 Pu at 2.00 to 2.21 Å (142 to 146° apart) and 2 Cs at 3.40 to 3.81 Å"}, "shortest_distances_of_other_pairs_Å": {"Ca–Pu": 3.81, "Pu–Pu": 3.97}, "lowest_mixture_of_other_formulas": [{"formula": "CsPuO4", "space_group": "P2_1/c", "share_of_atoms": 0.667, "formation_energy_eV_per_atom": -2.418, "structure_is_by_analogy": true}, {"formula": "Ca2Pu2O7", "space_group": "P-1", "share_of_atoms": 0.306, "formation_energy_eV_per_atom": -3.253, "structure_is_by_analogy": true}, {"formula": "O2", "space_group": "C2/m", "share_of_atoms": 0.028, "formation_energy_eV_per_atom": -0.028, "structure_is_from": "the Materials Project"}], "energy_above_that_mixture_meV_per_atom": 22}, "structure": {"cell": {"a": 7.625, "b": 7.647, "c": 7.674, "alpha": 62.49, "beta": 63.49, "gamma": 62.93}, "sites": [["Cs", "2i", 0.393, 0.37, 0.3789], ["Ca", "1a", 0, 0, 0], ["Pu", "1b", 0, 0, 0.5], ["Pu", "1c", 0, 0.5, 0], ["Pu", "1d", 0.5, 0, 0], ["O", "2i", 0.0685, 0.708, 0.6621], ["O", "2i", 0.0715, 0.6485, 0.0763], ["O", "2i", 0.0915, 0.0541, 0.6515], ["O", "2i", 0.3051, 0.3169, 0.9261], ["O", "2i", 0.3181, 0.9289, 0.2901], ["O", "2i", 0.3516, 0.9274, 0.921]], "relaxed_in": "r²SCAN", "before_relaxation": {"source": "a calculated one from the Alexandria database", "space_group": "R-3m", "cell": {"a": 8.007, "c": 18.657}, "sites": [["Cs", "6c", 0, 0, 0.3811], ["Ca", "3a", 0, 0, 0], ["Pu", "9d", 0.5, 0, 0.5], ["O", "18h", 0.1272, 0.8728, 0.181], ["O", "18h", 0.143, 0.857, 0.9326]]}}, "notes_on_the_results": {"notes": ["The crystal's relaxation began in space group R-3m with 18 atoms in the primitive cell, and didn't keep that symmetry.", "Through its 6 O, Ca shares corners with 6 Pu. Through its 6 O, each Pu shares corners with 2 Ca and 4 Pu (Pu–O–Pu 140 to 146°). That count leaves out Cs.", "Another structure of this formula, one from Alexandria in space group R-3m, lies 3 meV per atom above the crystal, which counts as a tie, and has nearly the same volume.", "Against the structure on which the magnetic orders were first compared, the lowest one's relaxation strains the crystal by up to 1.5% and shifts atoms by up to 0.20 Å.", "The band gap is indirect, from the zone-boundary point k = (0.5, 0, 0.5) to the zone-boundary point k = (0.5, 0.5, 0.5). Both edges of the gap belong to the majority spin. The least direct gap within one spin lies at the zone-boundary point k = (0.5, 0, 0.5). r²SCAN puts the filled 5f levels of plutonium too high and the empty ones too low, so the real gap may be much wider than r²SCAN's, as it was by 1.5 to 2 eV in our tests of three dioxides. Here k is in the reciprocal axes of the conventional cell."]}, "run_times": {"relaxation_and_ground_state": ["The learned potential PET-OMat, first guess at the structure, which DFT may not use (18 atoms): 12 s on 4 vCPUs (AMD EPYC).", "r²SCAN single point, 4 runs (18 atoms): from 25 s (50 k-points, light settings) to 57 s (4×4×4 k-mesh, spin-polarised, light settings) on 4 vCPUs (Intel Xeon), summing to 3.0 min.", "r²SCAN single point, 21 runs (spin-polarised): from 15 s (18 atoms, 5×5×5 k-mesh) to 5.6 min (36 atoms, 32 k-points, light settings) on 16 vCPUs, summing to 35 min.", "r²SCAN relaxation, 4 runs (spin-polarised): from 2.0 min (18 atoms, 5×5×5 k-mesh, 7 steps) to 1.8 h (36 atoms, 30 k-points, 30 steps) on 16 vCPUs, summing to 2.0 h.", "r²SCAN single point with band energies, 3 runs (18 atoms, spin-polarised): from 49 s (48 k-points, bands at 19 k-points) to 4.2 min (5×5×5 k-mesh, bands at 59 k-points) on 16 vCPUs, summing to 7.0 min.", "r²SCAN+SOC single point with band energies, 2 runs (18 atoms, 48 k-points): 9.4 min (bands at 19 k-points) and 15 min (with a search for the band edges over many further k-points) on 16 vCPUs.", "Together these used 50 vCPU-hours."]}}